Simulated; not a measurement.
{"fragment": "SiCl2CH3", "formula": "SiCH3Cl2", "face": "Cu(111)", "about": "Part of a network of reactions for the thermal atomic layer deposition of Cu on itself. The slab was cut from the crystal at rev-vdW-DF2's lattice (a = 3.608 Å), and is 6.2 Å thick, with its lowest 50% of atoms held. In rev-vdW-DF2's tests of this slab with Cl, CO and an adatom, a finer k-mesh than the energies' moved an energy of adsorption by up to 0.02 eV (1.4%), a wider cell (where the site was the same) by 0.03 eV (2.2%), and more held layers by 0.04 eV (3.0%), where the percentages are of those energies' mean size.", "method": "Plane-wave PAW DFT. rev-vdW-DF2 made the structures and vibrations, from starts that learned potentials proposed, and r²SCAN+rVV10, optB88-vdW and RPBE are single points on those structures. optB88-vdW is close kin to rev-vdW-DF2, so their agreement shows little, and RPBE has no dispersion, so it binds large fragments too weakly. A star marks what is adsorbed. Each fragment is alone in its cell on a clean face, where a film that grows is crowded and rough. Energies are electronic, with no zero-point energy unless they say so. The slab is Cu64, with its lowest 32 atoms held, in a cell of 0.90 nm² by 25 Å, with a dipole correction. Its k-mesh is 2×2 shifted for structures and 4×4 shifted for energies, which are extrapolated from a Gaussian smearing of 0.2 eV. Each energy had a search for lower electronic states. rev-vdW-DF2's also tested for a magnet, and the other methods have spin only where it found one. Free molecules and solids were relaxed in rev-vdW-DF2 too, in cells and meshes of their own, and each method has one cutoff for them and the slab. Atoms count as bonded within 1.22 times the sum of their covalent radii plus 0.1 Å, and hollows of different stacking aren't told apart. Wavenumbers are with the slab held still, so by the reduced mass the stretch of a bond to one of its atoms is too low, by up to about half where that atom is much the lighter.", "search": "The learned potential PET-MAD relaxed 112 starts, which were made by docking it at random sites. It then tried 64 changes to the lowest. Another learned potential relaxed 144 more starts. DFT relaxed 5 of the proposed structures.", "known_errors": ["Against 9 binding energies of H, O and small molecules on Ru, Rh and Ir, derived from measurements, the mean absolute error was 0.33 eV (29% of the mean size) in rev-vdW-DF2, 0.49 (43%) in r²SCAN+rVV10, 0.33 (29%) in optB88-vdW and 0.29 (25%) in RPBE. In rev-vdW-DF2, all of them were too strong. RPBE's error is mostly that of NH₃ and two alkanes, which it binds too weakly or not at all. In rev-vdW-DF2, 7 differences between them of over 0.2 eV (0.61 on average) were 25% off, and 100% had the right sign. So rev-vdW-DF2 missed our pass mark (0.2 eV and 25%, with differences under 50% off and 85% right in sign). Trends between faces are barely tested. No measured case had a halogen, a precursor or a large ligand, or was on Mo or a compound.", "A random 75 early fragments were searched again, about three times as hard and from another seed. In rev-vdW-DF2 that found a state over 0.1 eV lower (3% of a mean formation energy) in 6 of them, by at most 0.8 eV. The larger ones among them had had about 50 to 65 starts on PET-MAD, where later ones have 112."], "first_starts_that_became_something_else_on_PET-MAD": {"SiClCH3* + Cl*": 1}, "formation_energy_eV": {"reaction": "CH4(g) + SiH4(g) + 2 HCl(g) → SiCl2CH3* + 3.5 H2(g)", "rev-vdW-DF2": -2.18, "r²SCAN+rVV10": -2.49, "optB88-vdW": -2.26, "RPBE": -0.94, "range": "1.55 eV, 79% of their mean size (0.31 eV without RPBE)", "signs": "agree"}, "in_rev-vdW-DF2": {"bonded": "Si to 3 Cu", "bonds_to_the_slab_Å": {"Si5–Cu(s)": [2.29, 2.83, 2.83]}, "own_bonds_Å": {"C1–H2": 1.1, "C1–H3": 1.1, "C1–H4": 1.1, "C1–Si5": 1.88, "Si5–Cl6": 2.15, "Si5–Cl7": 2.15}, "bader_charge_e": -0.13, "bader_charges_e": {"C1": -0.7, "H2": 0.04, "H3": 0.03, "H4": 0.03, "Si5": 1.91, "Cl6": -0.71, "Cl7": -0.71}, "work_function_eV": {"clean": 5.02, "with_it": 4.84}, "d_band_centre_of_the_bonded_atoms_when_clean_eV": -2.44, "largest_move_of_a_slab_atom_Å": 0.06, "wavenumbers_cm-1": "23 25 33 65 74 133 155 178 199 268 410 417 675 766 770 1219 1388 1392 2936 3025 3028", "structure_Å": "C1 0.00 0.00 3.44; H2 0.37 -0.21 4.46; H3 -0.99 -0.46 3.31; H4 -0.09 1.09 3.31; Si5 1.18 -0.69 2.16; Cl6 1.42 -2.74 2.76; Cl7 3.08 0.13 2.76; Cu(s) 3.03 -0.26 0.06; Cu(s) 1.74 -2.50 0.06; Cu(s) 0.48 -0.28 0.02"}, "run_times": ["a search for a fragment's poses with the learned potential PET-MAD (71 atoms): 596 s on 16 vCPUs (Intel Xeon).", "relaxations with a learned potential, and not DFT (71 atoms): 22 s on one shared H100.", "rev-vdW-DF2 relaxation of a slab, 6 runs (64 to 71 atoms): 33 to 195 s each on 16 vCPUs (AMD EPYC, Intel Xeon).", "rev-vdW-DF2 single point on a slab, with a search for lower electronic states, 3 runs (64 to 71 atoms): 22 to 376 s each on 16 vCPUs (AMD EPYC, Intel Xeon).", "r²SCAN+rVV10 single point on a slab, with a search for lower electronic states, 2 runs (64 to 71 atoms): 210 to 229 s each on 16 vCPUs (AMD EPYC).", "optB88-vdW single point on a slab, with a search for lower electronic states, 2 runs (64 to 71 atoms): 73 to 102 s each on 16 vCPUs (AMD EPYC, Intel Xeon).", "RPBE single point on a slab, with a search for lower electronic states, 2 runs (64 to 71 atoms): 50 to 65 s each on 16 vCPUs (AMD EPYC).", "rev-vdW-DF2 force constants of an adsorbate by finite differences in the DFT code, 2 runs (71 atoms): 377 to 521 s each on 16 vCPUs (AMD EPYC, Intel Xeon)."]}